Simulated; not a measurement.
{"material": "amorphous Co₃₉Fe₃₄B₂₂P₅", "nominal_atomic_percent": {"B": 22.0, "Co": 39.0, "Fe": 34.0, "P": 5.0}, "how_its_cells_were_made": "The learned potential PET-OMat-S 1.0 cooled 4 melts of about 100 atoms (starting temperature 2400 to 2600 K) at 67 to 72 K/ps, with its pressure corrected to DFT's, to 45% of their starting temperature, and then to 300 K in a few ps. VASP, in r²SCAN at one k-point, with collinear spin from a ferromagnetic start, then relaxed each glass's atoms and volume at 0 K. So fast a quench leaves more disorder than a real glass has, and the composition may really crystallise or unmix.", "cell": "Number 4 of 4. One cell's values scatter about the glass's.", "atoms_in_the_cell": {"B": 22, "Co": 39, "Fe": 34, "P": 5}, "structure": {"method": "A learned potential's quench, relaxed in r²SCAN by VASP.", "cubic_cell_side_angstrom": 9.988, "positions_angstrom": {"B": [[4.4, 6.34, 1.78], [1.07, 4.15, 1.97], [0.88, 1.7, 7.19], [7.35, 7.13, 4.73], [2.45, 0.07, 4.95], [0.46, 0.12, 7.81], [4.9, 3.82, 8.54], [7.11, 9.21, 7.24], [2.76, 4.09, 5.84], [3.86, 0.99, 5.61], [7.14, 4.01, 1.8], [3.96, 3.17, 2.09], [9.59, 9.27, 4.04], [1.55, 9.06, 1.99], [3.86, 5.09, 4.97], [7.08, 0.12, 5.53], [9.3, 5.09, 3.91], [3.17, 7.93, 9.59], [0.99, 5.75, 1.22], [5.32, 9.85, 0.1], [7.96, 3.3, 7.17], [6.35, 4.08, 4.48]], "Co": [[3.06, 7.39, 7.7], [9.24, 4.86, 7.65], [9.08, 5.04, 1.87], [5.54, 0.73, 6.84], [6.66, 7.7, 9.27], [7.26, 5.56, 3.37], [9.41, 0.51, 9.56], [2.96, 4.91, 1.45], [4.81, 8.09, 0.94], [3.98, 5.1, 7.14], [5.4, 0.43, 4.34], [8.07, 3.24, 3.42], [7.46, 8.99, 3.72], [6.09, 4.05, 6.69], [2.31, 6.28, 5.68], [6.96, 0.2, 8.97], [9.78, 6.6, 5.74], [9.38, 2.57, 8.5], [1.11, 5.86, 3.25], [8.72, 1.04, 4.41], [1.35, 8.72, 9.08], [6.07, 8.37, 5.77], [0.16, 7.54, 1.45], [3.74, 2.57, 7.26], [3.72, 8.59, 5.52], [8.36, 0.91, 7.03], [3.38, 9.23, 3.03], [0.77, 4.54, 5.37], [6.45, 5.26, 8.66], [3.06, 3.81, 9.37], [5.35, 3.65, 0.59], [2.16, 2.51, 1.53], [0.54, 0.32, 5.71], [3.13, 9.79, 0.42], [1.81, 6.23, 9.47], [7.68, 7.41, 1.82], [6.79, 9.5, 1.33], [2.64, 4.0, 3.68], [9.09, 7.21, 3.61]], "Fe": [[1.32, 8.35, 6.5], [9.02, 8.55, 8.04], [1.52, 3.73, 7.54], [9.54, 2.72, 5.93], [3.35, 1.62, 3.54], [1.09, 0.73, 3.35], [6.97, 2.28, 5.45], [4.91, 4.87, 3.08], [2.55, 7.36, 1.52], [4.45, 1.59, 9.26], [0.66, 4.16, 9.86], [8.02, 4.02, 9.84], [8.81, 6.33, 9.61], [3.41, 6.69, 3.68], [7.61, 6.75, 7.05], [8.62, 8.68, 5.74], [1.74, 1.75, 9.1], [1.37, 8.22, 4.01], [4.57, 3.04, 5.1], [6.55, 2.46, 8.37], [2.02, 2.2, 5.45], [5.65, 5.98, 5.25], [9.23, 9.75, 2.07], [6.33, 5.82, 1.07], [4.77, 0.97, 1.77], [9.59, 2.42, 1.29], [2.72, 0.25, 7.32], [7.19, 1.93, 0.75], [8.08, 4.76, 5.54], [5.55, 7.7, 3.27], [4.72, 8.98, 8.33], [5.79, 2.7, 2.98], [4.28, 6.05, 9.56], [0.38, 3.07, 3.59]], "P": [[1.12, 0.65, 0.98], [7.18, 1.01, 2.88], [8.51, 8.65, 0.19], [5.24, 6.92, 7.36], [0.44, 6.72, 7.89]]}}, "density": {"method": "The volume that VASP's r²SCAN gave after the learned potential's quench.", "known_error": "Against 31 measured amorphous metals it was 3% high on average, and its root-mean-square error in a change was 9%.", "g_per_cm3": 7.65}}